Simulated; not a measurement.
{"property": "hyperfine couplings of a paramagnetic defect, as ESR and ENDOR would see them", "host": "SiGe, ordered as zinc blende (the real alloy is random)", "formula": "SiGe", "defect": "a vacancy of Ge next to an interstitial F", "symbol": "v_Ge–F_i", "charge": -1, "spin_S": "1", "method": "Every coupling is calculated by DFT, and not measured, in the plane-wave PAW program VASP 6.6.1 (a patched build), with the tensors as in Szász, Hornos, Marsman and Gali (Phys. Rev. B 88, 075202). Each is under its method's name: the screened hybrid HSE06; DD-PBE0, an unscreened hybrid with a share of 1/ε∞ = 0.081 of exact exchange (with ε∞ from HSE06 in our DFT code); the meta-GGA r²SCAN; or the GGA PBEsol. With less exact exchange a trapped carrier tends to spread further. The cell has 216 sites, on r²SCAN's lattice from our DFT code, with the Γ point alone, a cutoff of 400 eV and the PAW files F, Ge_GW and Si_GW. The starting structure and the spin came from an earlier search over sites, shapes and spins, in r²SCAN and HSE06 in our DFT code. HSE06 relaxed it at that spin, aiming at forces under 0.05 eV/Å. Each method was then made self-consistent at that one structure and spin, from HSE06's orbitals. To show the one k-point's error, which is probably smaller in the hybrids, PBEsol was also run on a 2×2×2 Monkhorst–Pack mesh. The contact term includes VASP's perturbative term for the core's polarisation at F, which VASP finds with a GGA's potential in every method. It leaves out the frozen core's polarisation at Ge and Si. No quadrupole coupling is given for Ge, as the field gradient there depends too much on the PAW file or on spin–orbit coupling. No zero-field splitting is given, since this method can't give one for spins on heavier atoms or on separate anions. The calculation is scalar-relativistic, with no spin–orbit coupling, and so has no g shift and no orbital term. It has no vibrations either. Nuclear spins, moments and abundances are from EasySpin's table, after Stone (IAEA INDC(NDS)-0658 and 0650).", "lab_check": "For nuclei other than transition-metal guests' own, the method passed its check against 73 measured couplings of 45 centres: HSE06's median error in a coupling's size was 7%, with 65 within 30%. DD-PBE0's was 7%, r²SCAN's 10% and PBEsol's 19%. HSE06's median error in 16 measured quadrupole couplings' sizes was 8%, and 58 of 71 centres had the point group of their source's model. Signs weren't checked, and many of the measured values were read from abstracts or from others' tables. Another 8 measured centres have no finished calculation.", "known_error": "In tests in HSE06 on a few centres, the largest coupling of the atom with the most spin changed by up to 7% in a cell twice as large (5 centres, in SiC, AlN, Si₃N₄ and HfO₂), by up to 3% with a higher cutoff and finer grids (9 centres), and by under 1% when relaxed further (10). In the first two of those tests, weaker couplings changed by up to 11% and 6%. All of those were at the Γ point. For five more centres in smaller cells of InGaZnO₄, In₂O₃ and ZnO, three of them at a mean-value point, the higher cutoff and finer grids changed none by over 4%. In narrower gaps the spin reaches further, and the errors are larger: for Se⁺ in Si, in PBEsol, 512 sites on a mesh changed the nearest Si's coupling by about 20%, and a weaker one by over a factor of two. Each PAW file was tested on a few small radicals or free ions, against all-electron X2C in PySCF in the same functional, with the coupling's operator by our own code. Each isotope below has VASP's error in a for the worst test with s-like spin, and for the worst with pure p or d spin, whose a comes from polarisation alone, where there was such a test. Those errors are percentages of the all-electron HSE06 value, and a positive one lies on the side away from zero. With p or d spin, much of r²SCAN's and PBEsol's difference from HSE06 in a is this error in the core's treatment, so b and the atoms' spins compare the functionals more fairly. The field gradients weren't tested in that way. Quadrupole couplings of B, Zn, Ga, Ge and In may be somewhat off. Searching 61 defects again, with three times the random moves, found a lower state at 7 of their 183 stable charges (4%).", "definitions": "Couplings are for H = S·A·I, with the state's whole spin S, and include the sign of the isotope's magnetic moment. The isotropic part a is the contact term. The axial part b is half of the dipolar principal value of largest size, so an axial tensor has a + 2b along its axis and a − b across it. At g = 2, 28.0 MHz splits a line by 1 mT. Vzz is the electric field gradient's principal value of largest size, and η is |Vxx − Vyy|/|Vzz|. In the methods other than HSE06, b and Vzz are from the principal values whose axes lie nearest to HSE06's. An atom's spin is the net spin, in electrons, of all the space that is nearer to it than to any other atom, so a vacancy's is shared among its neighbours. The parts by angular momentum are those within its PAW sphere, which misses much of a diffuse orbital and can take in some of a neighbour's. Places are in Å from the defect's middle. They and the axes are in the Cartesian frame of the primitive cell below. A small v is a vacancy.", "notes": ["Another state, with S = 0, was relaxed too, and in HSE06 lies 0.14 eV above this one."], "structure_in_HSE06": {"in_words": "One Si lies 0.34 Å from a 4-fold site of Ge, with 1 F at 1.63 Å and 3 Si at 2.34 Å. One F lies between the sites, with 1 Si at 1.63 Å. A 4-fold site of Si is empty, 2.74 Å from the Si and 1.11 Å from the F. Those two atoms are 1.63 Å apart. A host's atom between the sites, with an empty site beside it, has sometimes just swung aside, with its bonds whole.", "atoms_as_element_x_y_z_spin": ["Si -0.84 0.84 0.85 0.00", "F 0.08 -0.09 -0.12 0.05", "Ge 2.07 -2.06 0.46 0.30", "Ge 2.10 0.47 -2.05 0.33", "Ge -0.47 -2.10 -2.06 0.33", "Si -2.08 2.09 -0.68 0.00", "Si -2.07 -0.70 2.10 0.00", "Si 0.71 2.07 2.09 0.00"]}, "spin_on_all_atoms_by_element": {"HSE06": {"F": 0.05, "Ge": 1.31, "Si": 0.63}, "DD-PBE0": {"F": 0.05, "Ge": 1.25, "Si": 0.71}, "r²SCAN": {"F": 0.05, "Ge": 1.29, "Si": 0.66}, "PBEsol": {"F": 0.04, "Ge": 1.17, "Si": 0.79}, "PBEsol on the mesh": {"F": 0.05, "Ge": 1.23, "Si": 0.72}}, "isotopes": {"¹⁹F": {"I": "1/2", "γ/2π_MHz/T": 40.078, "natural_abundance_percent": 100.0, "tests_on_radicals": {"with s-like spin": {"all_electron_a_in_HSE06_MHz": 999, "VASP's_error_percent": {"HSE06": -1, "r²SCAN": 7, "PBEsol": 0}}, "with pure p spin": {"all_electron_a_in_HSE06_MHz": 153, "VASP's_error_percent": {"HSE06": 32, "r²SCAN": 205, "PBEsol": 59}}, "VASP's_error_in_b_in_HSE06_percent": 1}}, "²⁹Si": {"I": "1/2", "γ/2π_MHz/T": -8.465, "natural_abundance_percent": 4.6832, "tests_on_radicals": {"with s-like spin": {"all_electron_a_in_HSE06_MHz": -416, "VASP's_error_percent": {"HSE06": 1, "r²SCAN": -5, "PBEsol": 2}}, "with pure p spin": {"all_electron_a_in_HSE06_MHz": -145, "VASP's_error_percent": {"HSE06": 3, "r²SCAN": -15, "PBEsol": 8}}, "VASP's_error_in_b_in_HSE06_percent": -1}}, "⁷³Ge": {"I": "9/2", "γ/2π_MHz/T": -1.49, "Q_barn": -0.19, "natural_abundance_percent": 7.73, "tests_on_radicals": {"with s-like spin": {"all_electron_a_in_HSE06_MHz": -209, "VASP's_error_percent": {"HSE06": 1, "r²SCAN": -2, "PBEsol": 1}}, "with pure p spin": {"all_electron_a_in_HSE06_MHz": -60.2, "VASP's_error_percent": {"HSE06": -3, "r²SCAN": -14, "PBEsol": 0}}, "VASP's_error_in_b_in_HSE06_percent": 1}}}, "about_the_shells": "No symmetry was imposed on the runs. The approximate point group has those of the crystal's operations that keep the nearby atoms within 0.07 Å (0.2 Å in a flexible network, if its bonds match), and the main spins and their couplings within 15%, in HSE06 or on a mesh if one was run. Spins and tensors are averaged over it, since the supercell and its k-point often have less symmetry than the defect. Where they split like nuclei by more than that, the group found is too low. A shell is the nuclei of one element that lie about as far from the defect's middle and whose principal values match within about 5% of the largest, by symmetry or by chance. Its values are their mean, and its place, neighbours and axis are those of one of them. Only the defect's own atoms, those with the most spin and the most strongly coupled are given, and none that lies nearly as close to the defect's image in the next cell. The values are for one frozen structure, whose spin can be gathered on fewer atoms than ESR finds. A real centre that hops or tunnels between like distortions shows their average, and one on another of the host's sites may differ.", "approximate_point_group": "Cs", "shells": [{"nucleus": "¹⁹F", "count": 1, "role": "the defect's own", "caution": "Some of these results are doubtful; see the notes after them.", "place_Å": "0.08 -0.09 -0.12", "from_the_nearest_atom_with_the_most_spin_Å": 2.84, "neighbours": "1 Si at 1.63 Å", "spin_on_each_atom": {"HSE06": 0.053, "DD-PBE0": 0.046, "r²SCAN": 0.05, "PBEsol": 0.038, "PBEsol on the mesh": 0.049}, "spin_in_its_sphere_in_HSE06": {"p": 0.015}, "isotropic_a_MHz": {"HSE06": -4.13, "DD-PBE0": -1.16, "r²SCAN": 24.9, "PBEsol": -1.91, "PBEsol on the mesh": 0.18}, "core's_part_of_a_in_HSE06_MHz": -12.9, "axial_b_MHz": {"HSE06": -5.83, "DD-PBE0": -4.88, "r²SCAN": -5.21, "PBEsol": -3.2, "PBEsol on the mesh": -6.97}, "principal_values_in_HSE06_MHz": [-15.8, 2.7, 0.69], "axis_of_b_in_HSE06": "0.60 -0.60 -0.53", "notes_on_the_results": {"caution": ["Between the one k-point and the mesh, PBEsol differs by over a third in this shell's largest hyperfine coupling, so every method is rough there."]}}, {"nucleus": "²⁹Si", "count": 1, "role": "the defect's own", "place_Å": "-0.84 0.84 0.85", "from_the_nearest_atom_with_the_most_spin_Å": 4.12, "neighbours": "1 F at 1.63 Å and 3 Si at 2.34 Å", "spin_on_each_atom": {"HSE06": 0.001, "DD-PBE0": 0.003, "r²SCAN": 0.002, "PBEsol": 0.005, "PBEsol on the mesh": 0.002}, "spin_in_its_sphere_in_HSE06": {"p": 0.001}, "isotropic_a_MHz": {"HSE06": -0.43, "DD-PBE0": -0.55, "r²SCAN": -0.83, "PBEsol": -0.56, "PBEsol on the mesh": -0.47}, "axial_b_MHz": {"HSE06": 0.23, "DD-PBE0": 0.25, "r²SCAN": 0.24, "PBEsol": 0.3, "PBEsol on the mesh": 0.11}, "principal_values_in_HSE06_MHz": [-0.67, -0.65, 0.02], "axis_of_b_in_HSE06": "-0.52 0.52 0.68"}, {"nucleus": "⁷³Ge", "count": 3, "role": "the one with the most spin in HSE06", "place_Å": "2.07 -2.06 0.46", "neighbours": "3 Si at 2.39 to 2.42 Å", "spin_on_each_atom": {"HSE06": 0.323, "DD-PBE0": 0.284, "r²SCAN": 0.305, "PBEsol": 0.236, "PBEsol on the mesh": 0.267}, "spin_in_its_sphere_in_HSE06": {"s": 0.065, "p": 0.14}, "isotropic_a_MHz": {"HSE06": -117, "DD-PBE0": -103, "r²SCAN": -108, "PBEsol": -87.8, "PBEsol on the mesh": -94.0}, "axial_b_MHz": {"HSE06": -7.33, "DD-PBE0": -6.36, "r²SCAN": -7.09, "PBEsol": -5.1, "PBEsol on the mesh": -5.81}, "principal_values_in_HSE06_MHz": [-132, -110, -110], "axis_of_b_in_HSE06": "0.57 -0.57 0.59"}, {"nucleus": "²⁹Si", "count": 2, "place_Å": "0.78 -3.46 1.97", "from_the_nearest_atom_with_the_most_spin_Å": 2.42, "neighbours": "4 Ge at 2.40 to 2.42 Å", "spin_on_each_atom": {"HSE06": 0.053, "DD-PBE0": 0.054, "r²SCAN": 0.053, "PBEsol": 0.052, "PBEsol on the mesh": 0.053}, "spin_in_its_sphere_in_HSE06": {"s": 0.003, "p": 0.014, "d": 0.002}, "isotropic_a_MHz": {"PBEsol": -9.71, "PBEsol on the mesh": -17.0}, "axial_b_MHz": {"HSE06": -2.66, "DD-PBE0": -2.66, "r²SCAN": -2.67, "PBEsol": -2.53, "PBEsol on the mesh": -2.24}, "principal_values_in_HSE06_MHz": [-18.2, -10.7, -9.72], "axis_of_b_in_HSE06": "-0.55 -0.57 0.61"}, {"nucleus": "²⁹Si", "count": 2, "place_Å": "0.79 1.95 -3.44", "from_the_nearest_atom_with_the_most_spin_Å": 2.42, "neighbours": "4 Ge at 2.40 to 2.42 Å", "spin_on_each_atom": {"HSE06": 0.052, "DD-PBE0": 0.053, "r²SCAN": 0.051, "PBEsol": 0.051, "PBEsol on the mesh": 0.052}, "spin_in_its_sphere_in_HSE06": {"s": 0.003, "p": 0.013, "d": 0.003}, "isotropic_a_MHz": {"PBEsol": -8.3, "PBEsol on the mesh": -15.1}, "axial_b_MHz": {"HSE06": -2.58, "DD-PBE0": -2.56, "r²SCAN": -2.58, "PBEsol": -2.43, "PBEsol on the mesh": -2.17}, "principal_values_in_HSE06_MHz": [-16.3, -9.09, -8.1], "axis_of_b_in_HSE06": "-0.56 0.61 -0.57"}, {"nucleus": "²⁹Si", "count": 2, "place_Å": "-1.96 -3.47 -0.75", "from_the_nearest_atom_with_the_most_spin_Å": 2.41, "neighbours": "4 Ge at 2.40 to 2.41 Å", "spin_on_each_atom": {"HSE06": 0.052, "DD-PBE0": 0.053, "r²SCAN": 0.051, "PBEsol": 0.051, "PBEsol on the mesh": 0.052}, "spin_in_its_sphere_in_HSE06": {"s": 0.003, "p": 0.013, "d": 0.003}, "isotropic_a_MHz": {"PBEsol": -7.89}, "axial_b_MHz": {"HSE06": -2.57, "DD-PBE0": -2.58, "r²SCAN": -2.58, "PBEsol": -2.46, "PBEsol on the mesh": -2.19}, "principal_values_in_HSE06_MHz": [-15.5, -8.23, -7.26], "axis_of_b_in_HSE06": "0.62 0.57 -0.54"}, {"nucleus": "²⁹Si", "count": 2, "place_Å": "0.76 -6.30 -6.28", "from_the_nearest_atom_with_the_most_spin_Å": 6.09, "neighbours": "4 Ge at 2.40 Å", "spin_on_each_atom": {"HSE06": 0.015, "DD-PBE0": 0.016, "r²SCAN": 0.015, "PBEsol": 0.016, "PBEsol on the mesh": 0.016}, "spin_in_its_sphere_in_HSE06": {"s": 0.002, "p": 0.005}, "isotropic_a_MHz": {"HSE06": -6.95, "DD-PBE0": -7.44, "r²SCAN": -7.76, "PBEsol": -7.3, "PBEsol on the mesh": -7.06}, "axial_b_MHz": {"HSE06": -0.83, "DD-PBE0": -0.83, "r²SCAN": -0.84, "PBEsol": -0.72, "PBEsol on the mesh": -0.83}, "principal_values_in_HSE06_MHz": [-8.62, -6.25, -5.98], "axis_of_b_in_HSE06": "0.60 -0.57 -0.57"}, {"nucleus": "²⁹Si", "count": 2, "place_Å": "3.54 -0.76 -3.51", "from_the_nearest_atom_with_the_most_spin_Å": 2.39, "neighbours": "4 Ge at 2.39 to 2.40 Å", "spin_on_each_atom": {"HSE06": 0.038, "DD-PBE0": 0.039, "r²SCAN": 0.035, "PBEsol": 0.037, "PBEsol on the mesh": 0.038}, "spin_in_its_sphere_in_HSE06": {"s": 0.001, "p": 0.007, "d": 0.003}, "isotropic_a_MHz": {"PBEsol": -5.07, "PBEsol on the mesh": -7.26}, "axial_b_MHz": {"HSE06": -1.52, "DD-PBE0": -1.43, "r²SCAN": -1.4, "PBEsol": -1.2, "PBEsol on the mesh": -1.37}, "principal_values_in_HSE06_MHz": [-8.58, -4.53, -3.54], "axis_of_b_in_HSE06": "-0.62 0.48 0.63"}], "agreement_between_methods": {"about": "Each is against HSE06. The overlap is 1 − Σ|s − s′|/Σ(|s| + |s′|) over all atoms, and is 1 where their spins are the same. The counts and the mean are over the shells above that have a principal value of 5 MHz or more in HSE06, and the mean is of the changes' sizes, in the principal value whose axis lies nearest to that of HSE06's largest.", "DD-PBE0": {"overlap_of_the_atoms'_spins": 0.94, "shells_with_the_same_sign_of_a": "7 of 7", "same_strongest_shell": true, "mean_change_in_the_largest_principal_value_percent": 11}, "r²SCAN": {"overlap_of_the_atoms'_spins": 0.96, "shells_with_the_same_sign_of_a": "6 of 7", "same_strongest_shell": true, "mean_change_in_the_largest_principal_value_percent": 34}, "PBEsol": {"overlap_of_the_atoms'_spins": 0.85, "shells_with_the_same_sign_of_a": "7 of 7", "same_strongest_shell": true, "mean_change_in_the_largest_principal_value_percent": 20}}, "host_crystal": {"space_group": "F-43m", "primitive_cell_Å": ["2.7734 -2.7734 0.0000", "-2.7734 0.0000 -2.7734", "2.7734 2.7734 0.0000"], "supercell_matrix": [[3, 6, 3], [3, 0, 3], [3, 0, -3]], "nearest_image_Å": 16.6}, "run_times": ["a rough start in PBEsol or PBEsol+U, an HSE06 relaxation, and the couplings in HSE06 and then in the three other methods, and in PBEsol on a mesh, in VASP (216 atoms): 7,526 s on 32 vCPUs (Intel Xeon).", "a rough start in PBEsol or PBEsol+U and an HSE06 relaxation of the other state, in VASP (216 atoms): 4,058 s on 32 vCPUs (AMD EPYC)."]}